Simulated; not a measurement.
{"material": "amorphous Hf₅₅La₃₉Zr₆ oxide", "family": "amorphous high-κ oxides", "design": {"base": "Hf", "second": "Zr", "second_percent": 6, "third": "La", "third_percent": 39, "fourth": null, "fourth_percent": 0, "nitrogen": 0}, "nominal_atomic_percent": {"Hf": 19.61, "La": 13.9, "O": 64.35, "Zr": 2.14}, "method": "One cell of this glass, which learned potentials quenched from the melt and DFT then relaxed. One cell's values scatter about the glass's. Springs kept the hot anions from pairing. So fast a quench leaves more disorder than a real glass has, and the composition may really crystallise or unmix. VASP then calculated the cells in r²SCAN+rVV10 at one k-point, without spin. A cell counts as relaxed if no force is over 0.15 eV/Å. A learned potential proposes how the ions follow a strain or a field, and directions in which it slides are pinned. That can leave one cell's modulus a fifth too high. The moduli are Voigt's averages, an upper bound. Neighbours are counted within 1.32 times the cation's usual distance to its three nearest anions, and their means are over the cations. The mean bond length averages each kind of bond's median. The formation energy is from the elements' crystals and molecules, whose runs had their own cutoff and k-meshes, with no correction. The electrons' responses are plain r²SCAN's. The spectrum is of independent electrons on a finer mesh, with the empty bands raised by HSE06's shift. Tauc's line is fitted where α is 30,000 to 200,000 per cm, and no gap is given where it ends well below the cells' lowest transitions. The index is at 633 nm, from ε∞ in a finite field, with that spectrum's dispersion.", "check_against_measurements": {"summary": "Against measurements on dense films and bulk glasses of oxides and oxynitrides, this method's mean error, and its root-mean-square error in a change, were: density 1% low and 5% (45 cases); Young's modulus 18% low and 21% (29 cases); index 1% high and 3% (34 cases); dielectric constant κ 3% low and 37% (76 cases); Tauc gap 13% low and 23% (31 cases, and 1 with no value). Over amorphous materials of all sorts, they were 1% high and 2% for 50 bond lengths, and 1% high and 13% for 53 coordination numbers. No formation energy or thermal conductivity was compared.", "properties": {"density": {"bar": "met", "least_change_taken_as_resolved": "12%"}, "Young's modulus": {"bar": "missed, with an error in a change of 21% (23% among films), against a bar of 11% and 64% for predicting no change", "least_change_taken_as_resolved": "26%"}, "refractive index": {"bar": "missed, with an error in a change of 4.1% among films, against a bar of 3.5% and 19% for predicting no change", "least_change_taken_as_resolved": "7%"}, "dielectric constant κ": {"bar": "missed, with an error in a change of 37% (45% among films), against a bar of 15% and 90% for predicting no change", "least_change_taken_as_resolved": "57%"}, "Tauc gap": {"bar": "missed, with an error in a change of 23%, against a bar of 9% and 39% for predicting no change", "least_change_taken_as_resolved": "26%"}, "mean bond length": {"bar": "missed, with an error in a change of 2.7% among films, against a bar of 2% and 22% for predicting no change", "least_change_taken_as_resolved": "4%"}, "mean coordination number": {"bar": "missed, with an error in a change of 13% (15% among films), against a bar of 10% and 69% for predicting no change", "least_change_taken_as_resolved": "17%"}}}, "known_limit": "In the comparison with measurements, five of nine films with much La or Zr had a calculated κ of 1.6 to 1.8 times the measured one, though two of LaLuO₃ had a third too little. So a rise in κ that comes from adding either may not be real.", "atoms_in_the_cell": {"Hf": 19, "La": 14, "O": 65, "Zr": 3}, "density_g_per_cm3": 8.11, "youngs_modulus_gpa": 128.783, "mean_coordination": 6.889, "mean_bond_length_angstrom": 2.276, "formation_energy_ev_per_atom": -3.779, "bulk_modulus_gpa": 120.115, "shear_modulus_gpa": 48.733, "failures": [], "structure_from_the_learned_potential": {"cubic_cell_side_angstrom": 11.095, "positions_angstrom": {"Hf": [[8.65, 3.989, 2.889], [3.147, 8.798, 3.523], [2.23, 9.65, 9.835], [2.344, 0.909, 4.221], [10.402, 10.253, 4.805], [2.855, 4.203, 6.074], [2.895, 4.244, 9.997], [3.286, 1.238, 8.333], [5.735, 3.617, 7.945], [8.735, 7.463, 2.947], [5.545, 2.764, 4.29], [0.165, 3.122, 8.607], [6.012, 8.218, 1.98], [1.853, 9.984, 6.748], [5.747, 3.208, 1.029], [10.083, 11.085, 8.788], [0.447, 9.214, 2.025], [10.771, 2.3, 5.373], [7.964, 0.942, 6.614]], "La": [[4.025, 7.445, 7.813], [7.857, 0.199, 2.174], [0.08, 5.792, 0.699], [6.855, 6.081, 10.314], [8.184, 8.354, 7.104], [6.028, 6.211, 4.89], [6.131, 10.661, 9.507], [0.638, 6.79, 5.101], [4.214, 0.239, 1.255], [5.142, 10.177, 5.725], [8.366, 2.576, 10.321], [2.563, 3.824, 2.487], [8.723, 4.802, 6.711], [0.248, 1.429, 1.217]], "O": [[5.242, 1.52, 8.297], [9.728, 5.652, 2.608], [5.873, 1.713, 2.537], [7.764, 7.662, 0.902], [7.42, 2.853, 7.177], [3.949, 10.728, 3.666], [7.586, 9.179, 3.214], [0.813, 2.215, 3.76], [4.995, 8.071, 3.811], [6.381, 1.14, 5.245], [10.332, 8.394, 3.861], [10.103, 1.835, 7.33], [9.541, 4.089, 8.929], [3.526, 0.209, 10.099], [2.504, 5.989, 6.823], [3.472, 2.611, 4.545], [1.199, 10.984, 8.496], [6.246, 9.98, 0.947], [1.031, 5.037, 9.351], [9.813, 3.905, 4.738], [1.453, 7.76, 10.664], [6.191, 3.832, 9.927], [3.884, 3.13, 0.287], [3.051, 0.66, 6.269], [2.096, 5.053, 4.419], [10.566, 1.676, 9.923], [5.886, 7.991, 6.497], [6.857, 10.395, 7.165], [4.984, 4.155, 5.931], [0.547, 3.629, 1.106], [4.951, 4.078, 2.728], [3.89, 8.814, 1.582], [3.711, 10.065, 7.887], [2.992, 8.682, 5.572], [7.517, 4.258, 1.09], [8.178, 0.718, 8.761], [10.229, 8.992, 8.912], [1.32, 10.274, 0.525], [0.304, 8.938, 6.037], [6.49, 1.451, 0.112], [3.957, 8.581, 9.99], [1.759, 8.39, 8.191], [4.044, 5.895, 9.652], [10.478, 6.44, 7.123], [6.702, 5.482, 7.805], [9.388, 10.407, 6.725], [9.79, 6.712, 10.037], [7.398, 8.424, 9.385], [1.059, 3.305, 6.677], [6.969, 6.523, 2.935], [2.477, 5.418, 0.635], [1.463, 10.106, 3.622], [9.099, 2.285, 1.911], [9.294, 10.598, 10.817], [1.94, 2.457, 9.422], [1.679, 7.634, 2.68], [5.294, 6.681, 0.816], [7.211, 3.928, 4.273], [3.639, 3.54, 8.056], [8.36, 6.807, 5.202], [2.514, 1.398, 2.178], [0.727, 0.384, 5.589], [9.217, 0.989, 4.852], [10.251, 10.707, 2.652], [10.141, 8.039, 1.295]], "Zr": [[9.039, 8.604, 10.656], [3.426, 7.172, 0.273], [0.279, 7.04, 8.762]]}}, "structure_relaxed_by_dft": {"cubic_cell_side_angstrom": 11.083, "positions_angstrom": {"Hf": [[8.627, 4.021, 2.887], [3.141, 8.772, 3.512], [2.226, 9.632, 9.825], [2.336, 0.907, 4.215], [10.379, 10.249, 4.81], [2.831, 4.186, 6.078], [2.86, 4.218, 10.006], [3.28, 1.233, 8.313], [5.706, 3.63, 7.943], [8.73, 7.456, 2.962], [5.533, 2.776, 4.289], [0.148, 3.13, 8.601], [6.015, 8.197, 1.966], [1.845, 9.959, 6.727], [5.733, 3.215, 1.007], [10.084, 11.065, 8.776], [0.441, 9.219, 2.053], [10.75, 2.298, 5.361], [7.946, 0.951, 6.614]], "La": [[4.023, 7.429, 7.788], [7.84, 0.221, 2.181], [0.133, 5.83, 0.728], [6.965, 6.048, 10.302], [8.181, 8.342, 7.099], [6.024, 6.211, 4.892], [6.091, 10.612, 9.489], [0.628, 6.771, 5.089], [4.2, 0.245, 1.253], [5.127, 10.18, 5.723], [8.323, 2.542, 10.254], [2.57, 3.811, 2.495], [8.708, 4.785, 6.692], [0.233, 1.436, 1.202]], "O": [[5.239, 1.524, 8.265], [9.753, 5.659, 2.623], [5.856, 1.722, 2.536], [7.782, 7.659, 0.922], [7.403, 2.849, 7.218], [3.939, 10.703, 3.654], [7.579, 9.176, 3.214], [0.824, 2.236, 3.758], [4.993, 8.05, 3.798], [6.369, 1.153, 5.234], [10.331, 8.407, 3.843], [10.069, 1.849, 7.314], [9.502, 4.094, 8.923], [3.529, 0.2, 10.075], [2.469, 5.968, 6.838], [3.468, 2.613, 4.559], [1.191, 10.964, 8.476], [6.234, 9.96, 0.937], [1.013, 5.024, 9.353], [9.79, 3.912, 4.738], [1.479, 7.734, 10.636], [6.144, 3.837, 9.935], [3.865, 3.092, 0.294], [3.032, 0.662, 6.254], [2.092, 5.051, 4.42], [10.545, 1.679, 9.9], [5.892, 7.985, 6.493], [6.867, 10.379, 7.14], [4.967, 4.175, 5.932], [0.605, 3.629, 1.026], [4.952, 4.077, 2.722], [3.887, 8.771, 1.571], [3.715, 10.064, 7.856], [2.977, 8.643, 5.562], [7.514, 4.254, 1.075], [8.167, 0.685, 8.755], [10.252, 8.988, 8.932], [1.326, 10.254, 0.531], [0.278, 8.929, 6.043], [6.461, 1.44, 0.115], [3.974, 8.583, 9.945], [1.76, 8.386, 8.176], [4.01, 5.861, 9.613], [10.446, 6.429, 7.13], [6.688, 5.482, 7.79], [9.391, 10.412, 6.742], [9.787, 6.703, 10.054], [7.409, 8.41, 9.382], [1.028, 3.311, 6.67], [6.972, 6.485, 2.92], [2.514, 5.412, 0.653], [1.471, 10.091, 3.644], [9.099, 2.311, 1.934], [9.286, 10.608, 10.838], [1.92, 2.443, 9.396], [1.647, 7.618, 2.694], [5.344, 6.672, 0.761], [7.206, 3.932, 4.297], [3.614, 3.516, 8.045], [8.372, 6.816, 5.173], [2.502, 1.396, 2.182], [0.713, 0.398, 5.576], [9.187, 0.985, 4.853], [10.254, 10.728, 2.666], [10.139, 8.048, 1.297]], "Zr": [[9.05, 8.614, 10.663], [3.47, 7.144, 0.226], [0.291, 7.015, 8.758]]}}, "run_times": ["melt and quench on the learned potential PET-MAD-S 1.6 (with VASP's single points, to correct its pressure), 6 runs (98 to 101 atoms): 5,364 to 8,869 s each on 4 vCPUs (AMD EPYC, Intel Xeon).", "r²SCAN+rVV10 relaxation in VASP, 6 runs (98 to 101 atoms): 555 to 10,649 s each on 16 vCPUs (AMD EPYC, Intel Xeon).", "r²SCAN response to a field in VASP, 4 runs (98 to 101 atoms): 1,913 to 5,750 s each on 16 vCPUs (AMD EPYC, Intel Xeon).", "r²SCAN+rVV10 force constants in VASP, 4 runs (98 to 101 atoms): 1,807 to 2,393 s each on 16 vCPUs (AMD EPYC, Intel Xeon).", "r²SCAN+rVV10 elastic constants in VASP, 6 runs (98 to 101 atoms): 1,647 to 3,402 s each on 16 vCPUs (AMD EPYC, Intel Xeon).", "HSE06 levels in VASP, 4 runs (98 to 101 atoms): 368 to 1,239 s each on 16 vCPUs (AMD EPYC, Intel Xeon).", "r²SCAN optical spectrum in VASP, 4 runs (98 to 101 atoms): 1,174 to 1,324 s each on 16 vCPUs (AMD EPYC, Intel Xeon)."]}